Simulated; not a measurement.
{"formula": "Ca2Mg3Au2", "space_group": "C2/m", "property": "Bader charges", "method": {"name": "r²SCAN, with Bader's analysis of the density", "program": "our DFT code", "known_error": "In our tests on over 100 crystals, our DFT code's and VASP's mean charges of an element differed by 0.01 e in the median, and by about 0.3 e at most, in perchlorates, where our DFT code's match a calculation with all the electrons."}, "notes": ["Sites are numbered by element in the order of the structure's list, and are given only where an element's atoms differ by 0.05 e or more.", "A Bader charge is not an oxidation state: in a salt it's usually smaller, and in an alloy it also counts how the atoms share the space.", "Our own script averages the atoms' charges, and gives any maximum of the density on a bond between two like atoms of a non-metal or metalloid to those atoms.", "Electrons between the atoms, as in an electride, count as an atom's unless the density has a maximum there.", "The values leave out spin–orbit coupling."], "structure": {"cell": {"a": 10.799, "b": 4.368, "c": 7.709, "beta": 113.72}, "sites": [["Ca", "4i", 0.3576, 0, 0.2109], ["Mg", "2a", 0, 0, 0], ["Mg", "4i", 0.1371, 0, 0.4385], ["Au", "4i", 0.3525, 0, 0.7901]], "relaxed_in": "r²SCAN", "starting_structure": "a calculated one from the Alexandria database"}, "values": {"mean_charges_e": {"Ca": 1.35, "Mg": 1.07, "Au": -2.96}, "charges_of_unlike_sites_e": {"Mg1": 1.3, "Mg2": 0.96}, "mean_basin_volumes_Å3": {"Ca": 15.7, "Mg": 13.2, "Au": 47.7}}, "ground_state": {"method": "r²SCAN", "program": "our DFT code", "energy_above_hull_meV_per_atom": 15, "magnetic_order": "none"}, "run_times": {"this_property": ["Our DFT code, r²SCAN single point with Bader charges (7 atoms, 525 k-points): 30 s on 4 vCPUs (AMD EPYC)."]}}